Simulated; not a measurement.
{"molecule": "SiHEt3", "what": "The cross section and rate for the ionisation of triethylsilane by electrons, with its polarisability, in the gas", "formula": "C6H16Si", "ligands": {"Et": "ethyl"}, "about": "Each species is calculated as one molecule in vacuum, in its lowest form found. Molecules are chosen to fill series, and some have never been made.", "series": ["The ions of MHEt3, in the gas", "The ions of SiEt3X, in the gas", "The ions of SiHX3, in the gas", "The ions of SiH₄₋ₙEtₙ, in the gas", "The ions of SiHEtₙ, in the gas"], "method": {"structure": "The lowest form found of the neutral, a singlet, from starts that the learned potential OrbMol-v2 proposed. It was relaxed in ωB97X-D3(BJ), in PySCF.", "cross_section": "The binary-encounter-Bethe (BEB) model of Kim and Rudd (Phys. Rev. A 50, 3954), a formula with no fitted constant, on the binding and kinetic energies of Hartree–Fock orbitals from PySCF 2.15.1. Those are in def2-TZVP. The level with the largest share (98%) of the orbital that ωB97X-D3(BJ)'s ion lacks is moved to ωB97M-V's vertical ionisation energy, as is any that lies above that, and the others keep Hartree–Fock's energies, which are often too deep. The rates depend strongly on those levels, so they're rougher than the peak. It's the total over all the ions that a collision gives, but leaves out excitation followed by autoionisation. Orbitals of like energies are listed together. Atoms beyond Ne have that basis uncontracted, and SBKJC core potentials, after Huo and Kim (Chem. Phys. Lett. 319, 576). Ionisation from those cores is left out.", "on_G₀W₀'s_levels": "The same sum, on ωB97X-D3(BJ)'s orbitals in that basis, with their binding energies from PySCF's G₀W₀ (density-fitted, by analytic continuation), and with no level moved. Each estimates a band of the photoelectron spectrum, without spin–orbit coupling, though beyond about 20 eV a real band often breaks up into satellites. Levels that DFT puts deeper than 40 eV only keep DFT's energies, and are marked so. A level's make-up is Löwdin's, in the free atoms' orbitals.", "dipole_and_polarisability": "ωB97M-V without its VV10 term, in PySCF, with all electrons in x2c-TZVPPall and diffuse functions. The polarisability is the electronic part alone, from the dipole in small static fields."}, "checks_against_measurements": ["On 13 measured peak cross sections of main-group molecules (etchants, CO2 and halides of Si, Ga, Ge and Sn), BEB on Hartree–Fock's levels is off by a mean of 1.54 Å² (20.6%), and it misses the limits that were set beforehand (20% in values, 50% in their differences, and 85% of those with the right sign). Its mean signed error is -9.8%, and its largest is 3.71 Å². Its differences between related molecules are 38% off, and 10 of the 11 that are clearly not zero have the right sign. On those 13, BEB on G₀W₀'s levels is off by 22.7%, and misses the limits too. On 7 more (alcohols, oxides of nitrogen and C2H2), which are too few to judge, the two are off by 12.5% and 20.6%, or 16.1% and 19.5% with a rough value for SiMe4.", "The rates, and the cross sections away from the peak, aren't checked.", "On 240 measured photoelectron bands up to 20 eV, of 50 small closed-shell molecules with no metal (matched in order), G₀W₀ is off by a mean of 0.24 eV (1.6%) and at most 1.0 eV, which passes the limit of 3% that was set beforehand. On 58 measured first bands of closed shells, many with heavy atoms, G₀W₀ is off by a mean of 0.15 eV (1.3%) and at most 0.5 eV, which passes the limit of 3% that was set beforehand. Radicals' aren't checked.", "On 16 measured polarisabilities (of hydrides, halides, three metallocenes and OsO4), ωB97M-V is off by a mean of 0.31 Å³ (3.6%), which passes the limit of 6% that was set beforehand, as do its trends. It had no case like this one, so this counts as unchecked."], "vertical_ionisation_energy_eV": {"ωB97M-V": 9.89, "PBE0-D3(BJ)": 9.56, "r²SCAN-D4": 9.3, "B2GP-PLYP-D3(BJ)": 9.83, "CCSD(T)": 10.03}, "Hartree–Fock_orbitals_[binding_eV,kinetic_eV,electrons]": [[11.0, 30.1, 4, "moved to the ionisation energy"], [11.7, 22.5, 2], [13.0, 28.3, 2], [13.4, 27.2, 4], [13.7, 30.9, 4], [14.2, 29.6, 2], [14.7, 26.2, 2], [15.4, 25.9, 4], [16.0, 24.2, 2], [16.6, 22.2, 4], [17.8, 19.2, 2], [22.5, 33.2, 4], [23.2, 30.5, 2], [27.4, 34.6, 4], [28.0, 31.5, 2], [305.1, 435.9, 12]], "BEB_cross_section_Å²": {"10 eV": 0.0284, "12 eV": 0.636, "15 eV": 2.37, "20 eV": 7.03, "30 eV": 13.9, "50 eV": 19.3, "70 eV": 20.4, "100 eV": 19.7, "200 eV": 15.3, "500 eV": 8.85, "1000 eV": 5.33}, "its_peak": {"eV": 72, "Å²": 20.4}, "BEB_rate_coefficient_for_Maxwellian_electrons_m³_per_s": {"kT = 2 eV": {"value": 4e-16, "with_the_methods'_highest_and_lowest_ionisation_energies": [3.8e-16, 5.2e-16]}, "kT = 3 eV": {"value": 3.5e-15, "with_the_methods'_highest_and_lowest_ionisation_energies": [3.4e-15, 4.1e-15]}, "kT = 5 eV": {"value": 2.5e-14, "with_the_methods'_highest_and_lowest_ionisation_energies": [2.4e-14, 2.7e-14]}, "kT = 10 eV": {"value": 1.4e-13, "with_the_methods'_highest_and_lowest_ionisation_energies": [1.4e-13, 1.4e-13]}}, "on_G₀W₀'s_levels": {"G₀W₀_levels_[binding_eV,kinetic_eV,electrons,make-up]": [[10.3, 30.7, 4, "64% C 2p"], [11.1, 22.9, 2, "46% H 1s, 30% C 2p"], [12.4, 29.0, 2, "52% C 2p, 46% H 1s"], [12.7, 27.8, 4, "52% C 2p, 45% H 1s"], [12.9, 31.4, 4, "70% C 2p, 26% H 1s"], [13.3, 29.5, 2, "72% C 2p"], [13.8, 27.6, 2, "61% C 2p, 29% H 1s"], [14.5, 26.6, 4, "66% C 2p, 30% H 1s"], [15.0, 24.6, 2, "65% C 2p, 29% H 1s"], [15.6, 22.4, 4, "64% C 2p, 29% H 1s"], [16.4, 19.9, 2, "51% C 2p, 24% H 1s"], [20.1, 34.1, 4, "39% C 2s, 36% H 1s"], [20.7, 30.8, 2, "36% C 2s, 31% H 1s"], [23.9, 35.5, 4, "60% C 2s, 29% H 1s"], [24.3, 31.8, 2, "58% C 2s, 27% H 1s"], [279.2, 435.5, 12, "99% C 1s", "DFT's"]], "BEB_cross_section_Å²": {"12 eV": 0.559, "15 eV": 2.84, "20 eV": 8.15, "30 eV": 15.7, "50 eV": 21.4, "70 eV": 22.3, "100 eV": 21.4, "200 eV": 16.5, "500 eV": 9.5, "1000 eV": 5.7}, "its_peak": {"eV": 70, "Å²": 22.3}, "BEB_rate_coefficient_for_Maxwellian_electrons_m³_per_s": {"kT = 2 eV": 4.2e-16, "kT = 3 eV": 4e-15, "kT = 5 eV": 2.8e-14, "kT = 10 eV": 1.5e-13}, "agreement": "Its first level, at 10.26 eV, is 4% above ωB97M-V's vertical ionisation energy without its spin–orbit shift. Its peak is 9% above that on Hartree–Fock's levels, and its rate at kT = 3 eV is 13% above theirs."}, "in_ωB97M-V": {"dipole_moment_D": 0.59, "mean_polarisability_Å³": 15.2}, "atoms_in_ωB97X-D3(BJ)_Å": "Si 0.000 0.000 0.000; H -1.109 0.363 -0.937; C -1.395 0.908 2.328; C -0.728 -0.322 1.701; H -1.850 0.680 3.306; H -0.668 1.721 2.487; H -2.191 1.307 1.679; H 0.075 -0.701 2.359; H -1.455 -1.148 1.611; C 1.521 -1.365 -2.004; C 0.848 -1.549 -0.639; H 1.973 -2.299 -2.374; H 0.798 -1.024 -2.764; H 2.322 -0.609 -1.957; H 1.588 -1.879 0.112; H 0.094 -2.355 -0.689; C 2.399 1.187 0.994; C 1.209 1.437 0.060; H 2.976 0.300 0.683; H 2.067 1.008 2.031; H 3.096 2.040 1.016; H 0.660 2.343 0.371; H 1.562 1.642 -0.965", "run_times": ["ωB97X-D3(BJ) relaxations of a neutral species, with its vibrations, and its single points in four functionals and with spin–orbit coupling, and its ions at that structure, its Hartree–Fock orbitals and its dipole in small fields, in PySCF (23 atoms): 945 s on 8 vCPUs (AMD EPYC).", "ωB97X-D3(BJ) single points of a neutral and its cation, with the neutral's Hartree–Fock orbitals and G0W0 levels, in PySCF (23 atoms): 100 s on 8 vCPUs (AMD EPYC)."]}